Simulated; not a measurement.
{"formula": "ZnPdTeO6", "space_group": "P-31c", "property": "Seebeck coefficient against doping and temperature", "of": {"carriers": "holes"}, "method": {"name": "Boltzmann equation at a constant relaxation time, on HSE06's bands with spin–orbit coupling, as our own script fitted them to its levels and r²SCAN's", "program": "The DFT code and BoltzTraP2 26.3.1", "known_error": "In our only tests with gaps over 1 eV in r²SCAN, on three oxides and TiCoSb, whose gaps reach 2.2 eV, it fell short of all 14 measured coefficients, typically by a third. Our checks add no k-points between the lines that a note describes, so a value can occasionally be off by several times what they show, above all where many bands cross near an edge, as in a supercell."}, "notes": ["Each mass is that of one parabolic band with as many holes and the same conductivity or Seebeck coefficient.", "The values without an axis are for grains of all orientations side by side.", "While one sign of carrier conducts, the coefficient depends on how the relaxation time changes with energy, and not on its length. The second set of values has scattering in proportion to the density of states, which in doped crystals missed measurements by more, nearly always falling short, and sometimes had the wrong sign.", "Doping only moves the Fermi level in the static crystal's bands, which is crude at 10²¹ per cm³. Phonon drag and polarons are left out, and whether the crystal can be so doped or so heated isn't calculated.", "The remaining notes are on the crystal's structure and ground state.", "The gap of an oxide of Zn, Cd, In or tetravalent Sn in r²SCAN is often half the real one."], "caution": "Some of these results are doubtful; see the notes after them.", "structure": {"cell": {"a": 5.09, "c": 8.953}, "sites": [["Zn", "2b", 0, 0, 0], ["Pd", "2c", "1/3", "2/3", 0.25], ["Te", "2d", "2/3", "1/3", 0.25], ["O", "12i", 0.0083, 0.3547, 0.6316]], "relaxed_in": "r²SCAN", "starting_structure": "a calculated one from the Alexandria database"}, "values": {"net_doping_per_cm3": [1e+18, 1e+19, 1e+20, 1e+21], "seebeck_coefficient_microvolt_per_K": {"300 K": [775, 577, 379, 185], "600 K": [829, 631, 432, 233], "900 K": [855, 657, 458, 258]}, "seebeck_coefficient_with_scattering_by_density_of_states_microvolt_per_K": {"300 K": [751, 552, 354, 162], "600 K": [813, 614, 416, 219], "900 K": [842, 644, 446, 247]}, "seebeck_coefficient_by_axis_microvolt_per_K": {"a": {"300 K": [783, 584, 386, 190], "600 K": [836, 637, 439, 239], "900 K": [858, 660, 461, 262]}, "c": {"300 K": [769, 570, 372, 180], "600 K": [824, 625, 427, 227], "900 K": [852, 653, 455, 256]}}, "conductivity_over_relaxation_time_1e18_per_ohm_m_s": {"300 K": [0.0085, 0.085, 0.85, 8.6], "600 K": [0.0079, 0.079, 0.79, 7.8], "900 K": [0.0069, 0.069, 0.69, 6.8]}, "conductivity_over_relaxation_time_by_axis_1e18_per_ohm_m_s": {"a": {"300 K": [0.0058, 0.058, 0.58, 6.0], "600 K": [0.0057, 0.057, 0.57, 5.7], "900 K": [0.0051, 0.051, 0.51, 5.0]}, "c": {"300 K": [0.014, 0.14, 1.4, 14], "600 K": [0.012, 0.12, 1.2, 12], "900 K": [0.011, 0.11, 1.1, 10]}}, "fermi_level_below_the_valence_band_top_eV": {"300 K": [-0.18, -0.12, -0.06, 0.02], "600 K": [-0.39, -0.28, -0.16, -0.03], "900 K": [-0.63, -0.45, -0.27, -0.08]}, "conductivity_mass_in_electron_masses": {"300 K": [3.3, 3.3, 3.3, 3.3], "600 K": [3.6, 3.6, 3.6, 3.6], "900 K": [4.1, 4.1, 4.1, 4.2]}, "seebeck_mass_in_electron_masses": {"300 K": [8.9, 8.9, 8.8, 8.4], "600 K": [6.7, 6.7, 6.7, 6.4], "900 K": [5.5, 5.5, 5.5, 5.2]}, "highest_power_factor_over_relaxation_time_1e10_W_per_m_K2_s": {"300 K": 29, "600 K": 42, "900 K": 45}, "doping_at_that_power_factor_per_cm3": {"300 K": 1e+21, "600 K": 1e+21, "900 K": 1e+21}, "seebeck_coefficient_at_that_power_factor_microvolt_per_K": {"300 K": 185, "600 K": 233, "900 K": 258}, "gap_of_these_bands_eV": 3.25}, "ground_state": {"method": "r²SCAN", "program": "dft", "energy_above_hull_meV_per_atom": 0, "magnetic_order": "none"}, "notes_on_the_results": {"notes": ["The bands are r²SCAN's, corrected by a fit to HSE06's own levels at 38 k-points. Near the edges the fit misses a point that is left out of it by about 4 meV, on average.", "The bands have a gap of 3.25 eV.", "Within 0.3 eV of their top, the valence bands have maxima at a point near k = (0.56, −0.27, 0.4) (2 valleys), at a point near k = (0.67, −0.33, 0.4) (2 valleys, 0.04 eV lower) and at L (3 valleys, 0.05 eV lower). Here k is in the reciprocal axes of the conventional cell. Valleys with a barrier of under 15 meV between them count as one. Where two bands cross, the interpolation can make the crossing look like a valley.", "The sums count the calculated bands' states within 1.2 eV of the band edges, with BoltzTraP2's limit on the Fermi function's argument (fd._FD_XMAX) set to 60. For the second set, our script finds the mean squared velocity at each energy in bins of 0.005 meV, on up to eight randomly shifted k-meshes.", "BoltzTraP2 interpolated the bands from 426 k-points that symmetry leaves distinct, and misses further points near the edges by about 1 meV. The crystal's lattice planes lie up to 9.0 Å apart, so each k-point near a band edge was put on a line of 20 across the zone, at right angles to those planes. As a check, the sums were repeated with lines of half as many, and with a Fourier series that is smoother from one line to the next, each time with other random shifts. That changes the given tables of Seebeck coefficients and conductivities by 2% or less, with a coefficient's size taken as at least 86 μV/K and at most 500.", "The highest power factor is sought among the dopings of 10¹⁷ to 10²¹ per cm³ that give the coefficient the carriers' own sign, and leave the Fermi level within 0.5 eV of the gap. At 300, 600 and 900 K it is still rising at one of those limits."]}, "run_times": {"this_property": ["r²SCAN+SOC single point with band energies, 4 runs (18 atoms, 48 k-points): from 9 s (bands at 8 k-points) to 36 s (bands at 89 k-points) on 16 vCPUs (AMD EPYC), summing to 82 s.", "Gaussian-process model of a hybrid's correction to the bands, 3 runs: 1 to 2 s each on 4 vCPUs (Intel Xeon), summing to 4 s.", "HSE06+SOC single point with band energies, 4 runs (18 atoms, 32 k-points, light settings): from 78 s to 99 s (both of those: bands at 9 k-points) on 32 vCPUs (AMD EPYC), summing to 6.0 min.", "r²SCAN+SOC single point with band energies, 4 runs (18 atoms, 48 k-points): from 20 s (bands at 76 k-points) to 54 s (bands at 77 k-points) on 16 vCPUs (Intel Xeon), summing to 2.5 min.", "BoltzTraP2, band interpolation and Boltzmann transport, 3 runs (18 atoms, 15 bands): from 25 s (216 irreducible k-points) to 30 s (426 irreducible k-points) on 4 vCPUs (Intel Xeon), summing to 84 s.", "BoltzTraP2, band interpolation and search for valleys (18 atoms, 15 bands, 126 irreducible k-points): 3 s on 4 vCPUs (Intel Xeon).", "Together these used 4.4 vCPU-hours."]}}